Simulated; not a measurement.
{"material": "amorphous SiO₂/largely crystalline HfO₂ with an oxide layer of Ta, at 3.6×10¹⁴ cations/cm²", "family": "thinner and thicker dipole layers between amorphous silica and largely crystalline hafnia", "design": {"dopant": "Ta", "codopant": null, "share": 50, "cations": 4}, "added_cations_1e14_per_cm2": {"Ta": 3.63}, "method": "Learned potentials made this structure. NEP89 quenched the two films, and PET-MAD relaxed them, and then, with every mass set to 25 u, melted the middle of the stack at 5000 K, held it at 3200 K for 4.5 ps, cooled it to 1400 K in 9 ps and then to 100 K, and relaxed it. r²SCAN at 500 eV (PAW, Γ point, dipole correction) then relaxed it for up to 12 steps, towards 0.12 eV/Å. Atoms tagged 0 stayed where the potentials put them, and those tagged 2 moved as one body. The undoped stacks' and crystalline oxides' values were calculated beforehand in the DFT code, with the same PAW files. A threshold shift is the vacuum step of a blank, which is the same stack with a layer of HfO₂, less this stack's. The blank's layer has as many cations as this one. What HSE06 adds to the blank is taken from a blank with eight. No cell was tested for whether bonds still join the silica to the hafnia.", "check_against_measurements": "At this dose the method failed its check. With La, Al and Y, mean shifts from the blank were 0.165 V off, where predicting no shift gives 0.166, though the three came out in the measured order. From the stack with no layer, which wasn't the check's zero, they were 0.05 V off. The measured values were interpolated or scaled from other doses, and the other elements and quantities are unchecked at this one. Measured with Ta alone, in other stacks: about +0.1 V from a cap of unknown dose (Sato et al., VLSI Symposium 2008).", "limits": "There is no silicon channel, gate metal or fixed charge, and the layer was put at the interface by hand. The potentials have no explicit long-range electrostatics. PET-MAD's energies favour large dipoles more than r²SCAN's do, so it probably exaggerates differences between layers. The slab's free faces can set its gap. The melt's height is fixed by an assumed volume for each oxide, which the added thickness mostly repeats.", "note": "This is one small glass. Its step scatters from glass to glass by 0.6 to 1.2 V, depending on the layer, so only the mean of many is a prediction. A state's shares are as the DFT code divides it among the atoms, and another division would give other shares.", "zero_of_the_shifts": "The blank only adds HfO₂ to HfO₂, which should shift nothing, yet its vacuum step lies 0.21 ± 0.05 V from that of the stack with no layer, for an unknown cause. So the zero of these shifts is unsure by about that much, and those from the blank were mostly more negative than the measured ones.", "threshold_shift_of_all_cells_V": {"mean": -0.264, "standard_error": 0.068, "cells": 128, "mean_from_the_stack_with_no_layer": -0.051}, "r2SCAN": {"vacuum_step_hafnia_less_silica_eV": -1.099, "slab_gap_eV": 3.858, "highest_filled_state_shares": {"O": 0.95, "Si": 0.01, "Hf": 0.04, "Ta": 0.0}, "lowest_empty_state_shares": {"O": 0.34, "Si": 0.02, "Hf": 0.05, "Ta": 0.59}, "threshold_shift_V": -0.088, "largest_force_left_eV_per_angstrom": 0.105, "dopants": {"Ta": {"effective_coordination_number": 5.2, "oxygen_bond_angstrom": 1.943, "share_of_its_oxygens_on_Si": 0.62, "share_of_its_oxygens_on_Hf": 0.43}}, "Si_O_Si_bridges": 38, "oxygens_on_one_Si": 20, "O_O_bonds": 0}, "structure_from_the_learned_potentials": {"cell_angstrom": [10.5, 10.5, 28.0], "elements": "O O O O O O Si O O O O O Si Si O O Si O O Si O O Si Si O O O Si O Si Si O O O O O Si O O O Si O O Si Si Si O Si Si Si Si Si O O Si Si O O O O O Si O O Si O O O O O O O Hf O Hf Hf O Hf Hf Hf O Hf O O O O O O O Hf Hf O Hf Hf O O O O Hf O O O Hf O O O O Hf O O O O O Hf O O O Hf Hf Hf O Hf O O O Hf Hf O O O O O O O O O O Hf Hf O O O Hf O Ta Ta O O O Ta O Ta O O O O O O", "tags": "11011101000011110100001111110101011001101010001011111001111110011000000121112121222212212121211121221121211211122111211112222122112212222121112211111111111111", "positions_angstrom": [[5.21, 4.589, 13.119], [1.104, 6.503, 15.11], [5.738, 10.232, 6.13], [1.989, 6.762, 12.654], [9.004, 9.349, 15.766], [4.898, 2.287, 9.291], [6.43, 6.566, 7.358], [9.862, 8.345, 13.213], [1.25, 0.537, 7.243], [0.655, 1.933, 5.123], [3.642, 8.702, 6.568], [6.142, 5.999, 8.88], [4.997, 5.116, 14.602], [5.187, 6.912, 9.826], [10.049, 1.363, 8.945], [6.521, 0.594, 10.5], [0.728, 7.141, 7.759], [2.282, 2.053, 9.162], [9.621, 7.134, 5.212], [8.644, 1.46, 8.097], [10.139, 5.967, 7.516], [3.02, 0.403, 5.45], [2.26, 6.042, 14.1], [0.475, 9.622, 13.361], [9.481, 7.204, 10.987], [1.079, 9.085, 14.76], [7.806, 9.172, 11.743], [7.775, 5.827, 14.236], [0.461, 9.756, 5.017], [6.33, 9.606, 11.168], [0.999, 1.764, 8.28], [4.76, 5.834, 10.95], [2.16, 6.698, 7.107], [1.137, 7.268, 9.311], [6.127, 3.365, 11.089], [4.944, 6.432, 6.644], [1.363, 0.512, 5.626], [7.625, 2.4, 9.009], [6.24, 9.183, 14.438], [7.773, 0.113, 7.871], [3.679, 1.249, 9.283], [8.379, 9.39, 5.701], [2.252, 4.43, 13.851], [7.14, 9.61, 6.758], [4.124, 10.233, 6.507], [3.674, 7.267, 7.279], [8.942, 1.812, 15.505], [10.28, 2.947, 6.107], [8.644, 7.883, 12.16], [10.329, 1.649, 14.563], [2.599, 0.44, 11.937], [4.858, 4.314, 11.578], [6.273, 6.197, 14.874], [0.056, 8.493, 7.164], [9.87, 8.713, 5.711], [6.354, 2.151, 9.995], [10.085, 0.444, 13.461], [6.658, 9.657, 17.161], [3.376, 3.655, 11.532], [3.462, 0.779, 13.255], [1.581, 9.65, 12.172], [9.252, 5.818, 6.16], [8.962, 2.128, 6.645], [5.895, 8.293, 10.296], [1.588, 4.508, 17.529], [9.746, 4.379, 5.516], [3.961, 7.389, 8.874], [6.796, 8.162, 7.421], [7.65, 5.815, 6.566], [4.055, 0.388, 8.001], [0.745, 3.134, 7.423], [3.466, 0.288, 10.573], [5.217, 6.786, 21.453], [4.303, 7.922, 16.94], [4.917, 0.488, 17.737], [8.733, 5.82, 17.688], [5.217, 2.902, 22.926], [6.822, 8.35, 18.929], [3.467, 4.198, 22.556], [1.723, 1.014, 17.377], [1.717, 2.902, 22.928], [6.968, 9.449, 22.554], [10.467, 0.419, 21.168], [6.967, 2.948, 20.971], [6.789, 1.742, 17.076], [5.22, 8.154, 22.924], [5.217, 0.094, 22.978], [0.96, 2.993, 17.179], [3.465, 2.947, 20.971], [0.815, 6.565, 11.066], [3.467, 9.448, 22.554], [8.771, 7.084, 19.345], [6.965, 4.198, 22.556], [10.381, 3.18, 18.97], [8.496, 9.583, 18.914], [7.144, 7.09, 17.32], [3.467, 0.42, 21.164], [7.735, 4.134, 16.904], [8.715, 6.784, 21.454], [10.471, 8.198, 20.967], [3.015, 10.06, 18.012], [8.829, 1.798, 18.895], [10.468, 9.446, 22.555], [0.096, 10.247, 17.749], [3.468, 5.67, 21.167], [0.159, 2.934, 13.629], [5.338, 1.849, 19.31], [1.717, 6.784, 21.451], [6.404, 1.652, 14.167], [5.406, 3.851, 15.526], [3.549, 2.055, 17.507], [8.718, 8.153, 22.925], [8.717, 0.095, 22.983], [7.034, 3.146, 18.761], [1.37, 1.649, 19.324], [1.69, 7.608, 19.209], [10.468, 2.946, 20.974], [8.533, 0.207, 17.21], [10.368, 8.59, 18.933], [3.783, 3.528, 18.838], [5.2, 9.598, 19.199], [5.218, 1.535, 21.453], [3.468, 8.197, 20.969], [1.717, 5.344, 22.979], [5.217, 5.344, 22.98], [5.941, 8.043, 15.981], [1.717, 1.534, 21.455], [8.718, 2.903, 22.928], [10.166, 7.525, 17.256], [5.212, 7.069, 19.399], [8.714, 5.344, 22.982], [6.966, 5.67, 21.166], [1.778, 4.293, 19.186], [6.971, 8.199, 20.968], [1.717, 8.152, 22.923], [6.97, 0.422, 21.166], [1.718, 0.093, 22.981], [3.603, 8.243, 18.8], [10.466, 4.198, 22.558], [5.517, 4.382, 18.733], [4.492, 0.174, 15.752], [7.851, 4.224, 14.181], [8.719, 1.535, 21.457], [10.465, 5.67, 21.168], [10.211, 7.905, 15.435], [5.188, 0.218, 14.029], [8.854, 6.424, 15.281], [3.789, 6.196, 14.7], [8.666, 4.395, 19.197], [7.143, 2.931, 15.45], [1.569, 1.673, 11.742], [1.569, 3.447, 12.372], [7.832, 6.678, 12.876], [3.091, 4.773, 17.158], [1.04, 1.151, 15.485], [0.1, 5.137, 17.557], [5.239, 9.798, 12.293], [0.66, 4.599, 11.223]]}, "structure_after_r2SCAN": {"cell_angstrom": [10.5, 10.5, 28.0], "elements": "O O O O O O Si O O O O O Si Si O O Si O O Si O O Si Si O O O Si O Si Si O O O O O Si O O O Si O O Si Si Si O Si Si Si Si Si O O Si Si O O O O O Si O O Si O O O O O O O Hf O Hf Hf O Hf Hf Hf O Hf O O O O O O O Hf Hf O Hf Hf O O O O Hf O O O Hf O O O O Hf O O O O O Hf O O O Hf Hf Hf O Hf O O O Hf Hf O O O O O O O O O O Hf Hf O O O Hf O Ta Ta O O O Ta O Ta O O O O O O", "tags": "11011101000011110100001111110101011001101010001011111001111110011000000121112121222212212121211121221121211211122111211112222122112212222121112211111111111111", "positions_angstrom": [[5.446, 4.845, 13.203], [1.258, 6.707, 15.299], [5.738, 10.232, 6.13], [2.136, 6.926, 12.811], [9.173, 9.558, 16.085], [4.902, 2.231, 9.414], [6.43, 6.566, 7.358], [9.895, 8.582, 13.483], [1.25, 0.537, 7.243], [0.655, 1.933, 5.123], [3.642, 8.702, 6.568], [6.142, 5.999, 8.88], [5.167, 5.323, 14.706], [5.204, 6.934, 9.842], [10.048, 1.361, 8.937], [6.584, 0.585, 10.578], [0.728, 7.141, 7.759], [2.274, 1.994, 9.196], [9.621, 7.134, 5.212], [8.644, 1.46, 8.097], [10.139, 5.967, 7.516], [3.02, 0.403, 5.45], [2.398, 6.221, 14.271], [0.547, 9.81, 13.592], [9.755, 7.301, 11.286], [1.182, 9.289, 14.982], [7.893, 9.14, 11.775], [7.937, 5.996, 14.498], [0.461, 9.756, 5.017], [6.396, 9.605, 11.28], [0.999, 1.764, 8.28], [4.779, 5.842, 10.957], [2.16, 6.698, 7.107], [1.118, 7.285, 9.315], [6.191, 3.383, 11.16], [4.944, 6.432, 6.644], [1.363, 0.512, 5.626], [7.618, 2.383, 9.027], [6.413, 9.324, 14.661], [7.773, 0.113, 7.871], [3.681, 1.197, 9.335], [8.379, 9.39, 5.701], [2.394, 4.609, 14.043], [7.14, 9.61, 6.758], [4.124, 10.233, 6.507], [3.674, 7.267, 7.279], [9.072, 2.036, 15.765], [10.28, 2.947, 6.107], [8.809, 7.984, 12.374], [10.456, 1.849, 14.829], [2.696, 0.533, 12.094], [4.993, 4.389, 11.713], [6.427, 6.393, 15.082], [0.056, 8.493, 7.164], [9.87, 8.713, 5.711], [6.384, 2.141, 10.073], [10.193, 0.651, 13.727], [6.802, 9.863, 17.42], [3.536, 3.699, 11.798], [3.62, 0.846, 13.382], [1.63, 9.793, 12.381], [9.252, 5.818, 6.16], [8.962, 2.128, 6.645], [5.864, 8.318, 10.391], [1.716, 4.739, 17.807], [9.746, 4.379, 5.516], [3.961, 7.389, 8.874], [6.796, 8.162, 7.421], [7.65, 5.815, 6.566], [4.055, 0.388, 8.001], [0.745, 3.134, 7.423], [3.475, 0.285, 10.674], [5.36, 7.064, 21.748], [4.448, 8.121, 17.224], [5.063, 0.705, 17.976], [8.849, 6.038, 17.967], [5.36, 3.18, 23.222], [6.963, 8.588, 19.211], [3.61, 4.476, 22.852], [1.859, 1.245, 17.663], [1.86, 3.181, 23.224], [7.111, 9.727, 22.849], [10.61, 0.697, 21.463], [7.11, 3.226, 21.267], [6.911, 1.956, 17.346], [5.363, 8.432, 23.219], [5.36, 0.372, 23.274], [1.101, 3.211, 17.48], [3.608, 3.225, 21.267], [1.057, 6.667, 11.156], [3.61, 9.727, 22.849], [8.919, 7.326, 19.622], [7.108, 4.476, 22.852], [10.512, 3.438, 19.27], [8.639, 9.816, 19.192], [7.278, 7.314, 17.598], [3.61, 0.698, 21.46], [7.822, 4.342, 17.178], [8.858, 7.062, 21.75], [10.614, 8.477, 21.263], [3.165, 10.285, 18.262], [8.963, 2.051, 19.184], [10.61, 9.724, 22.85], [0.251, 10.482, 18.07], [3.611, 5.949, 21.462], [0.305, 3.112, 13.867], [5.468, 2.081, 19.586], [1.86, 7.062, 21.747], [6.539, 1.789, 14.432], [5.538, 4.044, 15.634], [3.707, 2.266, 17.753], [8.861, 8.431, 23.22], [8.86, 0.373, 23.278], [7.148, 3.381, 19.045], [1.545, 1.916, 19.615], [1.836, 7.85, 19.509], [10.611, 3.224, 21.27], [8.68, 0.423, 17.501], [10.513, 8.8, 19.214], [3.901, 3.729, 19.113], [5.346, 9.845, 19.46], [5.361, 1.813, 21.749], [3.611, 8.476, 21.265], [1.86, 5.622, 23.275], [5.36, 5.622, 23.276], [6.076, 8.241, 16.252], [1.86, 1.812, 21.751], [8.862, 3.182, 23.224], [10.348, 7.726, 17.526], [5.361, 7.327, 19.694], [8.856, 5.622, 23.278], [7.109, 5.948, 21.462], [1.912, 4.558, 19.466], [7.114, 8.477, 21.264], [1.86, 8.431, 23.218], [7.113, 0.7, 21.461], [1.861, 0.372, 23.277], [3.75, 8.481, 19.078], [10.609, 4.476, 22.853], [5.622, 4.607, 19.021], [4.658, 0.316, 15.955], [8.037, 4.395, 14.47], [8.862, 1.814, 21.752], [10.608, 5.949, 21.464], [10.354, 8.099, 15.703], [5.346, 0.337, 14.228], [8.981, 6.642, 15.553], [3.945, 6.382, 14.832], [8.782, 4.642, 19.478], [7.257, 3.112, 15.709], [1.703, 1.804, 11.934], [1.711, 3.575, 12.591], [8.03, 6.768, 13.099], [3.219, 4.979, 17.415], [1.16, 1.366, 15.766], [0.211, 5.338, 17.82], [5.41, 9.858, 12.488], [0.852, 4.728, 11.405]]}, "run_times": ["melt and quench of 2 cells with the learned potential PET-MAD, 64 runs (158 atoms): 1,997 to 5,531 s each on 4 vCPUs (AMD EPYC, Intel Xeon).", "r²SCAN relaxation, 128 runs (158 atoms): 118 to 1,079 s each on 16 vCPUs (AMD EPYC, Intel Xeon).", "HSE06 single point, 4 runs (158 atoms): 459 to 984 s each on 16 vCPUs (AMD EPYC, Intel Xeon)."]}